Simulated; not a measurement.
{"material": "Pm-3m VTc(100) on I-4 Ni₃P(110)", "family": "joints between two conductors", "design": {"substrate": "Ni3P", "film": "VTc", "fit": 1}, "method": "One abrupt interface between two stoichiometric slabs in vacuum, at 0 K, with the film strained to the substrate. Indices are on the axes of each space group's standard setting. Each crystal was relaxed beforehand in r²SCAN+rVV10 in VASP. The learned potential PET-MAD ranked its faces and endings, and with D3 chose the arrangement, and but for magnetic metals and some other magnets set the film's thinning and inner displacements and each slab's far face, which DFT holds as they are. r²SCAN+rVV10 in our DFT code (PAW, 480 eV, dipole correction) relaxed up to 6 Å on each side of the interface, and the same atoms of each slab alone, for up to three pairs of endings. The values are those of the pair with the highest work of separation less the cost of its two cuts, which is the potential's less what the bare slabs gain in DFT.", "check_against_measurements": {"summary": "The works were compared with published values for 30 pairs. The 6 pairs of solid elements, whose values rest on estimated surface energies, were 0.27 J/m² off (root mean square), but the 24 of a metal on a carbide, nitride or boride, mostly measured as liquid drops and then raised by 28% (the median by which the solid metals' calculated surface energies exceed their liquids' measured surface tensions), were 1.3 J/m² too high on average, and their differences hardly beat predicting none (1.15 against 1.26 J/m²). The work functions of 41 faces, nearly all of elements, were 0.31 eV off, and 0.11 eV too low on average. Works between other compounds, and the distance, are unchecked. About a fifth of the library was added after this comparison: most of its magnets, ordered alloys and semimetals, every crystal of over 24 atoms, and those with Pr, Nd or a noble gas.", "properties": {"work of separation": {"bar": "missed, with an error in a change of 1.18 J/m², against a bar of 0.45 and 1.44 for predicting no change", "least_change_taken_as_resolved": "1.45 J/m²"}, "contact potential": {"bar": "missed, with an error in a change of 0.41 eV, against a bar of 0.30 and 0.82 for predicting no change", "least_change_taken_as_resolved": "0.45 eV"}}}, "warnings": ["Nothing tests how far the two crystals would react in time, or whether this interface could be grown. Other faces, endings or oxygen contents can give very different values."], "substrate": {"formula": "Ni3P", "space_group": "I-4", "lattice_lengths_A": [8.844, 8.844, 4.317], "face": "(110)", "cells_in_the_ending": 1, "outer_planes_before_relaxing": "Ni₂, NiP at 0.4 Å, P at 1.0 Å, Ni at 1.3 Å", "on_the_relaxed_bare_face": "each element's outermost atom lies at a depth of 0.0 Å for Ni and 0.2 Å for P", "bare_work_function_eV": 4.89}, "film": {"formula": "VTc", "space_group": "Pm-3m", "lattice_lengths_A": [3.003, 3.003, 3.003], "face": "(100)", "cells_in_the_ending": 1, "outer_planes_before_relaxing": "V, Tc at 1.5 Å", "on_the_relaxed_bare_face": "each element's outermost atom lies at a depth of 0.0 Å for V and 1.3 Å for Tc", "note": "The lattice lengths are the unstrained crystal's, and the bare levels the strained film's.", "bare_work_function_eV": 4.02}, "fit": "3 cells of VTc(100) on 1 of Ni₃P(110), with [011] along [001], in 27.0 Å² and 56 atoms; the film is strained by +1.7% and −1.8% in the plane and +0.2% along its normal", "values": {"work_of_separation_J_per_m2": 4.81, "shortest_distance_across_A": 2.32, "contact_potential_eV": -0.87}, "standard_errors": {}, "definitions": {"work_of_separation_J_per_m2": "The energy to part the interface into two relaxed slabs, with the film still strained.", "shortest_distance_across_A": "The shortest distance between an atom of the substrate and one of the film.", "contact_potential_eV": "The film's work function less the substrate's, on the bare faces that join."}, "search": ["the learned potential PET-MAD, with D3's dispersion, relaxed 32 placings of 2 pairs of endings, and has a work of separation of 5.25 J/m² for this one", "Ni₃P ends, before relaxing and in one cell of its face, in Ni₂, NiP at 0.4 Å, P at 1.0 Å, Ni at 1.3 Å", "VTc ends, before relaxing and in one cell of its face, in V, Tc at 1.5 Å"], "other_endings": ["in the same DFT with VTc ending in Tc, V at 1.5 Å, which ranks 0.50 J/m² behind: contact potential −0.91 eV and work of separation 4.30 J/m², with a bare work function of 3.98 eV for VTc and Tc–P nearest across (its joined cell's furthest atom, of Ni, moved 0.33 Å)"], "bonding": "shortest distance across 2.32 Å (V–Ni, the film's atom first); contacts within 1.17 times their covalent radii and 0.7 Å of both atoms' shortest: V–Ni 48.2 per nm² at 2.32–2.92 Å, V–P 7.4 per nm² at 2.34–2.49 Å, Tc–Ni 11.1 per nm² at 2.84–3.06 Å", "structure": {"cell_A": [[4.317, 0.0, 0.0], [2.158, 6.254, 0.0], [0.0, 0.0, 35.84]], "symbols": "Ni Ni P Ni P Ni Ni Ni Ni Ni Ni P Ni P Ni Ni Ni Ni P Ni P Ni Ni Ni Ni Ni Ni P Ni P Ni Ni Tc V Tc V Tc V Tc V Tc V Tc V Tc V Tc V Tc V Tc V Tc V Tc V", "substrate_atoms": 32, "positions_from_the_learned_potential_A": [[3.35, 5.36, 6.56], [4.34, 2.96, 6.61], [5.5, 4.74, 6.74], [3.26, 0.66, 6.85], [1.12, 1.2, 7.16], [2.26, 3.03, 7.64], [2.17, 5.59, 8.63], [4.3, 4.32, 8.69], [4.31, 1.93, 9.0], [2.14, 0.71, 9.12], [2.2, 3.34, 10.02], [5.31, 5.22, 10.36], [3.16, 5.62, 10.93], [1.16, 1.64, 10.89], [4.3, 3.45, 11.25], [3.34, 1.04, 11.31], [5.5, 5.21, 12.62], [2.14, 2.84, 12.62], [3.34, 4.63, 13.02], [0.98, 0.67, 12.98], [3.16, 1.06, 13.54], [4.34, 2.93, 13.92], [4.36, 5.62, 14.78], [2.2, 4.36, 14.91], [2.04, 1.99, 15.14], [4.29, 0.68, 15.37], [4.55, 3.57, 16.3], [3.15, 5.42, 16.61], [5.2, 5.8, 17.43], [3.3, 1.84, 16.86], [2.41, 3.65, 17.61], [1.05, 1.4, 17.53], [5.0, 5.68, 29.28], [2.83, 5.68, 27.98], [4.99, 5.68, 26.38], [2.83, 5.68, 24.94], [4.99, 5.68, 23.4], [2.83, 5.67, 21.96], [4.99, 5.65, 20.4], [2.9, 5.68, 19.04], [0.68, 1.51, 29.28], [2.83, 1.51, 27.98], [0.67, 1.51, 26.38], [2.83, 1.51, 24.94], [0.67, 1.51, 23.41], [2.83, 1.51, 21.98], [0.69, 1.52, 20.42], [2.93, 1.5, 19.13], [2.84, 3.6, 29.28], [4.99, 3.59, 27.98], [2.83, 3.6, 26.38], [4.99, 3.59, 24.94], [2.83, 3.59, 23.4], [4.99, 3.59, 21.94], [2.8, 3.6, 20.41], [4.8, 3.59, 18.92]], "relaxed_positions_A": [[3.35, 5.36, 6.56], [4.34, 2.96, 6.61], [5.5, 4.74, 6.74], [3.26, 0.66, 6.85], [1.12, 1.2, 7.16], [2.26, 3.03, 7.64], [2.17, 5.59, 8.63], [4.3, 4.32, 8.69], [4.31, 1.93, 9.0], [2.14, 0.71, 9.12], [2.2, 3.34, 10.02], [5.31, 5.22, 10.36], [3.16, 5.62, 10.93], [1.16, 1.64, 10.89], [4.3, 3.45, 11.25], [3.34, 1.04, 11.31], [5.5, 5.22, 12.62], [2.15, 2.84, 12.63], [3.33, 4.64, 13.04], [0.99, 0.68, 12.99], [3.17, 1.08, 13.55], [4.35, 2.96, 13.95], [4.36, 5.62, 14.79], [2.2, 4.37, 14.94], [2.05, 2.0, 15.15], [4.3, 0.69, 15.37], [4.57, 3.56, 16.35], [3.17, 5.42, 16.64], [5.25, 5.8, 17.42], [3.27, 1.82, 16.89], [2.43, 3.65, 17.66], [1.03, 1.38, 17.55], [5.02, 5.67, 29.36], [2.85, 5.67, 28.07], [5.01, 5.67, 26.47], [2.85, 5.67, 25.02], [5.01, 5.66, 23.47], [2.85, 5.67, 22.03], [5.02, 5.64, 20.46], [2.9, 5.67, 19.1], [0.7, 1.5, 29.36], [2.85, 1.5, 28.07], [0.7, 1.5, 26.47], [2.85, 1.5, 25.02], [0.69, 1.5, 23.47], [2.85, 1.5, 22.04], [0.71, 1.51, 20.48], [2.93, 1.48, 19.18], [2.86, 3.58, 29.36], [5.01, 3.58, 28.07], [2.85, 3.58, 26.47], [5.01, 3.58, 25.02], [2.85, 3.58, 23.47], [5.01, 3.58, 22.02], [2.82, 3.59, 20.47], [4.84, 3.58, 18.98]], "largest_force_eV_per_A": 0.013}, "run_times": ["structure search with the learned potential PET-MAD and D3 (56 atoms): 84 s on 16 vCPUs (Intel Xeon).", "r²SCAN+rVV10 relaxation of a slab in our DFT code, 5 runs (24 to 56 atoms): 35 to 197 s each on 16 vCPUs (AMD EPYC, Intel Xeon).", "r²SCAN+rVV10 single point of a slab in our DFT code, 5 runs (24 to 56 atoms): 35 to 221 s each on 16 vCPUs (AMD EPYC, Intel Xeon)."]}